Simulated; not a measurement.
{"formula": "CaInSn", "space_group": "P6_3/mmc", "property": "Bader charges", "method": {"name": "r²SCAN, with Bader's analysis of the density", "program": "our DFT code", "known_error": "In our tests on over 100 crystals, our DFT code's and VASP's mean charges of an element differed by 0.01 e in the median, and by about 0.3 e at most, in perchlorates, where our DFT code's match a calculation with all the electrons."}, "notes": ["Sites are numbered by element in the order of the structure's list, and are given only where an element's atoms differ by 0.05 e or more.", "A Bader charge is not an oxidation state: in a salt it's usually smaller, and in an alloy it also counts how the atoms share the space.", "Our own script averages the atoms' charges, and gives any maximum of the density on a bond between two like atoms of a non-metal or metalloid to those atoms.", "Electrons between the atoms, as in an electride, count as an atom's unless the density has a maximum there.", "The values leave out spin–orbit coupling."], "structure": {"cell": {"a": 4.714, "c": 17.925}, "sites": [["Ca", "2a", 0, 0, 0], ["Ca", "2b", 0, 0, 0.25], ["In", "4f", "1/3", "2/3", 0.1607], ["Sn", "4f", "1/3", "2/3", 0.6056]], "relaxed_in": "r²SCAN", "starting_structure": "a calculated one from the Alexandria database"}, "values": {"mean_charges_e": {"Ca": 1.37, "In": -0.41, "Sn": -0.97}, "charges_of_unlike_sites_e": {"Ca1": 1.41, "Ca2": 1.34}, "mean_basin_volumes_Å3": {"Ca": 15.8, "In": 30.1, "Sn": 40.2}}, "ground_state": {"method": "r²SCAN", "program": "our DFT code", "energy_above_hull_meV_per_atom": 16, "magnetic_order": "none"}, "run_times": {"this_property": ["Our DFT code, r²SCAN single point with Bader charges (12 atoms, 363 k-points): 36 s on 4 vCPUs (Intel Xeon)."]}}